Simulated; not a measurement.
{"formula": "TlTi2(PO4)3", "space_group": "R-3c", "property": "lattice thermal conductivity", "of": {"temperature_K": 600}, "method": {"name": "the phonons' Boltzmann equation with three-phonon, four-phonon and isotope scattering, and wave-like tunnelling between branches, on forces from r²SCAN", "program": "The DFT code, phono3py 4.13 and FourPhonon 1.3, with our own scripts for the force constants", "known_error": "In our tests near 300 K, some in PBEsol, crystals that were too anharmonic for this method or had imaginary modes came out at 0.3 to 4 times the measured value."}, "notes": ["The crystal is taken as perfectly ordered, and any mixing of its elements on one kind of site, as in a solid solution, would usually lower the conductivity, and greatly if their masses differ widely.", "Wavevectors q are in the reciprocal axes of the conventional cell.", "The vibrations are calculated without spin–orbit coupling, which can shift them with such heavy atoms.", "The remaining notes are on the crystal's structure and ground state.", "In a wide-gap oxide of Ti, V, Nb, Ta, Mo or W, the gap in r²SCAN is typically 0 to 15% below the measured edge of absorption, by our tests."], "caution": "Some of these results are doubtful; see the notes after them.", "values": {"conductivity_W_per_m_K": null}, "structure": {"cell": {"a": 8.349, "c": 23.611}, "sites": [["Tl", "6b", 0, 0, 0], ["Ti", "12c", 0, 0, 0.1512], ["P", "18e", 0.2801, 0, 0.25], ["O", "36f", 0.0311, 0.2004, 0.8984], ["O", "36f", 0.0635, 0.2113, 0.1993]], "relaxed_in": "r²SCAN", "starting_structure": "a calculated one from the Materials Cloud three-dimensional crystals database, as copied in the data set Massive Atomic Diversity"}, "ground_state": {"method": "r²SCAN", "program": "dft", "energy_above_hull_meV_per_atom": 0, "magnetic_order": "none"}, "notes_on_the_results": {"notes": ["The conductivity isn't settled, since at 600 K the calculated widths of its phonons are on average 8.8% of their frequencies, and we trust this perturbation theory only up to 8%. Without four-phonon scattering, whose calculated rates are unsure once they are so high, the mean width would be 4.8%. The fitted force constants give no imaginary phonon.", "The solution itself came to 1.50 W/(m K), as a mean over directions. That and the figures below may be far off, and count as no values. In our tests, crystals that were too anharmonic mostly came out at 0.4 to 0.9 times their measured conductivities, but CuI at 4 times. The force constants were fitted to the forces in 40 randomly displaced supercells, with Born charges found by perturbation theory with r²SCAN.", "By direction, the solution came to 1.42 W/(m K) in the plane of a and b, and 1.66 along c.", "The heat capacity is 2.72 MJ/(m³ K). In displacements as large as classical thermal motion's, the cubic forces are 19% of the harmonic ones. The strongest bonds set that figure, which says little of a loosely held atom. Over all the modes, most of which carry little heat, the phonons' widths are on average 8.8% of their frequencies, and would be 4.8% without four-phonon scattering. Four-phonon collisions make 29% of the scattering of those that carry the heat.", "Half of the heat is carried by phonons below 178 cm⁻¹, and nine tenths below 417, in a spectrum that reaches 1214 and whose widest gap runs from 657 to 972. Half is carried by free paths of over 0.86 nm, in modes that hold 6.2% of the heat capacity. Half is carried by phonons that are faster than 2.1 km/s, and half by those that live longer than 0.39 ps. These medians follow whichever modes still carry the heat, so more scattering can raise them.", "By frequency, in steps of 100 cm⁻¹ from zero, the shares of the heat are 28, 27, 22, 10, 7 and 3%, with 2% above 600. By branch, counted from the lowest at each wavevector, the first 6 carry 4, 4, 0, 0, 5 and 1%, and the other 102 together 84%.", "These are the 8 modes with the largest shares of the heat on this mesh of 225 wavevectors, each with its number of equivalent wavevectors, its frequency, speed and lifetime, and their joint share: branch 2 at q = (0, 0, 1/3), ×2, 19 cm⁻¹, 3.3 km/s, 18 ps, 2.8%; branch 1 at q = (0, 0, 1/3), ×2, 19 cm⁻¹, 3.3 km/s, 18 ps, 2.8%; branch 5 at q = (1/5, 0, 0), ×6, 38 cm⁻¹, 3.2 km/s, 2.1 ps, 2.2%; branch 9 at q = (1/5, 0, 0), ×6, 78 cm⁻¹, 5.6 km/s, 0.53 ps, 1.6%; branch 9 at q = (0, 1/5, 1), ×6, 80 cm⁻¹, 4.1 km/s, 1.3 ps, 1.1%; branch 13 at q = (1/5, 1/5, 1), ×12, 110 cm⁻¹, 4.3 km/s, 0.54 ps, 1.0%; branch 9 at q = (1/5, 0, 2/3), ×6, 77 cm⁻¹, 4.0 km/s, 0.99 ps, 1.0%; branch 2 at q = (0, 1/5, 1/3), ×6, 29 cm⁻¹, 1.6 km/s, 3.9 ps, 0.8%. The modes nearest Γ also stand for the longer waves that the mesh misses, so their shares, and those of the lowest frequencies, depend on the mesh. The four-phonon rates are sampled at random, so the lifetime and share of a mode that is scattered mostly that way can be far off.", "It would be 20% higher without four-phonon scattering, the same with one isotope of each element, and the same by relaxation times. Tunnelling between modes gives 66% of it, or 1.00 W/(m K), which is left out of the shares of the heat above. In grains of 100 nm, whose walls scatter every phonon, it is 1.49 W/(m K), or 99% as much. That includes 1.00 W/(m K) of tunnelling, which was calculated again with the walls' scattering added to the modes' widths. Of the heat in those grains, tunnelling aside, half is carried below 184 cm⁻¹ and nine tenths below 419, and the lowest three branches carry 7%. With tunnelling, the conductivity within such a grain is 1.42 W/(m K) along a, 1.42 along b and 1.62 along c. Tunnelling isn't calculated again for the mean values without four-phonon scattering and with one isotope of each element, but is held at 1.00 W/(m K).", "By the fitted force constants, the lowest optical mode at Γ is 34 cm⁻¹, moving the atoms mostly perpendicular to c, with 98% of its kinetic energy on Tl; and the lowest mode of the waves that double the cell, at q = (1/2, 0, 1/2), is 27 cm⁻¹, moving the atoms mostly perpendicular to c, with 89% of its kinetic energy on Tl. Under 40 cm⁻¹ the fit can be off by tens of cm⁻¹, and can hide a weak instability. A mode can be low because its atoms are heavy, so these shares needn't show which atom is held most loosely.", "At 600 K its phonons are strongly damped. Heat then also shifts their frequencies, which is left out, and can change the value by a third or more.", "A separate calculation of its harmonic spectrum, by frozen waves, found no imaginary mode at its own wavevectors."]}, "run_times": {"this_property": ["Drawing of randomly displaced supercells: 4 s on 4 vCPUs (AMD EPYC).", "r²SCAN single point, 44 runs: from 10 s (108 atoms, 2 k-points) to 54 s (180 atoms, 4 k-points) on 16 vCPUs (AMD EPYC), summing to 16 min.", "r²SCAN DFPT permittivity and Born charges with their ground state (36 atoms, 25 k-points, further k-points of its own for the field's response): 28 s on 16 vCPUs (AMD EPYC).", "phono3py and FourPhonon, phonon Boltzmann transport with three-phonon scattering and randomly sampled four-phonon processes, after a fit of force constants to given forces (36 atoms, 225 three-phonon q-points): 9.6 min on 16 vCPUs (AMD EPYC).", "Together these used 7.0 vCPU-hours."]}}